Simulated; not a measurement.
{"formula": "TiN", "space_group": "Fm-3m", "property": "dilute substitutional solute", "of": {"solute": "In"}, "method": {"name": "r²SCAN supercell, relaxed in a fixed cell and corrected for its strain", "program": "dft", "known_error": "In pure non-magnetic metals, plain r²SCAN missed 22 measured heats of solution by 0.13 eV on average and up to 0.5, 32 changes of volume by 0.6 Å³ and up to 3.8, with transition metals' the worst, and 18 bindings with a vacancy by 0.07 eV and up to 0.2, and all three heats at saturation were 0.3 to 0.7 eV too high; no compound was checked."}, "notes": ["One atom of In took the place of one of Ti or N in a supercell of 72 atoms that repeats every 9.5 Å, and the atoms were relaxed in the fixed cell. Each of two unlike sites was calculated.", "No site between the atoms was calculated. Each relaxation kept its starting symmetry, so a lower form with less would have been missed. Zero-point motion and the entropy of vibrations are left out."], "caution": "Some of these results are doubtful; see the notes after them.", "structure": {"cell": {"a": 4.232}, "sites": [["Ti", "4a", 0, 0, 0], ["N", "4b", 0.5, 0.5, 0.5]], "relaxed_in": "r²SCAN", "starting_structure": "a measured one from the Crystallography Open Database"}, "values": {"replaces": "Ti", "heat_of_solution_from_its_element_eV": 3.08, "chemical_potential_of_the_replaced_atom_for_that_heat_from_its_element_eV": -2.86, "heat_of_solution_at_saturation_eV": 3.08, "change_of_volume_Å3_per_solute_atom": 6.7, "strongest_binding_with_a_neighbouring_vacancy_that_is_not_rare_at_that_chemical_potential_eV": 0.14, "that_vacancy_is_of": "Ti"}, "ground_state": {"method": "r²SCAN", "program": "dft", "energy_above_hull_meV_per_atom": 0, "magnetic_order": "none"}, "notes_on_the_results": {"notes": ["Its heat of solution on Ti is 3.08 eV, counted from tetragonal In (space group I4/mmm). That is for the growth of the host that favours the solute most, with a chemical potential, counted from the element at 0 K, of −2.86 eV for Ti, in equilibrium with N₂ gas at 1000 K and 1 bar. It would be 8.58 eV on N, in the growth that favours each. So those differences aren't site preferences. In a growth in which the host is poorest in Ti, the In prefers the site of Ti to that of N by 7.39 eV. In a growth in which the host is poorest in N, the In prefers the site of Ti to that of N by 3.61 eV. None of the compounds of In that were calculated would form first in that growth, so the heat at saturation is the same. The higher that is, the less dissolves.", "Relaxing moves the nearest atoms: 6 N by 0.07 Å outwards on average. By the cell's stress and the host's bulk modulus, each atom of In would swell the crystal by 6.7 Å³, or 71% of a mean atom's volume. For the fixed cell's strain, 0.04 eV has been taken off its energy there. For so large a misfit, larger cells changed the heats by up to 0.2 eV in our tests. No moment was put on the solute.", "Its binding energy with a vacancy of Ti at 2.99 Å is 0.14 eV, so they attract. There the In, which is on Ti, moves 0.16 Å towards the empty site. With other neighbours it is 0.97 eV for N at 2.12 Å. Each is counted from the solute and the vacancy in cells of their own, with every cell corrected for its strain. A lone vacancy takes 0.17 eV on Ti and 2.02 eV on N, in the growth for which the heat of solution is given. A kind that takes over 0.3 eV more than the cheapest is rare, and its binding doesn't count."]}, "run_times": {"this_property": ["Choice of a supercell: 6 s on 16 vCPUs (Intel Xeon).", "r²SCAN single point, 3 runs (2 atoms, 7,776 k-points): 40 to 46 s each on 4 vCPUs (Intel Xeon), summing to 2.1 min.", "r²SCAN single point, 12 runs: from 24 s (71 atoms, 3×3×3 k-mesh, spin-polarised) to 5.2 min (71 atoms, 6×6×6 k-mesh) on 16 vCPUs (AMD EPYC), summing to 20 min.", "r²SCAN relaxation in a fixed cell, 12 runs (3×3×3 k-mesh): from 18 s (72 atoms, 4 steps) to 1.7 min (71 atoms, 6 steps) on 16 vCPUs (AMD EPYC), summing to 8.2 min.", "Together these used 7.6 vCPU-hours.", "Its runs, timed or not, include those on the perfect crystal, but not any shared ones behind its elements' energies and its competing phases."]}}